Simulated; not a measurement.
{"formula": "YAgCuTe3", "space_group": "P2_1/m", "property": "electric field gradients and quadrupole couplings", "method": {"name": "r²SCAN+rVV10", "program": "dft", "known_error": "In our tests on 74 crystals, 83 quadrupole couplings of various elements lay typically 10% from the measured ones, and within 25% four times in five, though small ones can be far off."}, "notes": ["The gradients are for atoms at rest. Vzz is the tensor's principal value of largest size. A coupling is the size of eQVzz/h, for the isotope's tabulated quadrupole moment Q (Stone, IAEA, INDC(NDS)-0833, 2021). A site's number counts its element's sites in the structure's order.", "Spin–orbit coupling is left out, which can move the gradients at and beside Te. In our tests it moved some heavy elements' by next to nothing, and Bi's in Bi₂Se₃ by over half."], "caution": "Some of these results are doubtful; see the notes after them.", "values": {"sites": {"Ag": {"Vzz_1e21_V_per_m2": -0.87, "asymmetry": 0.6}, "Y": {"Vzz_1e21_V_per_m2": 2.86, "asymmetry": 0.8}, "Cu": {"Vzz_1e21_V_per_m2": 1.08, "asymmetry": 0.5, "Vzz_axis": "at 77° to its shortest bond (to Cu)", "isotope": "63Cu", "quadrupole_coupling_size_MHz": 5.74, "highest_NQR_line_MHz": 2.98}, "Te1": {"Vzz_1e21_V_per_m2": 28.4, "asymmetry": 0.08}, "Te2": {"Vzz_1e21_V_per_m2": 14.0, "asymmetry": 0.03}, "Te3": {"Vzz_1e21_V_per_m2": 9.56, "asymmetry": 0.17}}}, "structure": {"cell": {"a": 8.565, "b": 4.166, "c": 8.891, "beta": 97.33}, "sites": [["Ag", "2e", 0.1459, 0.25, 0.1546], ["Y", "2e", 0.6576, 0.25, 0.2372], ["Cu", "2e", 0.5626, 0.25, 0.568], ["Te", "2e", 0.094, 0.25, 0.8339], ["Te", "2e", 0.2571, 0.25, 0.4863], ["Te", "2e", 0.6007, 0.25, 0.8643]], "relaxed_in": "r²SCAN+rVV10", "starting_structure": "a calculated one from the Alexandria database"}, "ground_state": {"method": "r²SCAN+rVV10", "program": "dft", "energy_above_hull_meV_per_atom": 101, "magnetic_order": "none"}, "notes_on_the_results": {"notes": ["By Löwdin's projections, Cu's d orbitals hold 9.79 electrons, and dxy + dx²−y² − (dxz + dyz)/2 − dz² is +0.01, with z along the axis of Vzz. These counts move charge from anions to cations, so they compare only between sites with like neighbours, and to about 0.03 electron. A positive imbalance makes Vzz more positive, but uneven p orbitals, which aren't counted, often outweigh it.", "At Ag, Y, Te1, Te2 and Te3, a coarser mesh of k-points may change the gradient by up to a quarter, or by 0.04 × 10²¹ V/m² where it is small."]}, "run_times": {"this_property": ["r²SCAN+rVV10 single point with electric field gradients, 2 runs (12 atoms): 20 s (300 k-points) and 34 s (560 k-points) on 16 vCPUs (Intel Xeon).", "r²SCAN+rVV10 single point (12 atoms, 300 k-points): 37 s on 16 vCPUs (Intel Xeon).", "Together these used 24 vCPU-minutes."]}}